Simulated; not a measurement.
{"formula": "MgCu2Au8", "space_group": "C2/m", "property": "orbital make-up of the electronic states", "method": {"name": "r²SCAN, with Löwdin's projections of the states", "program": "our DFT code", "known_error": "In our tests on 61 crystals, our DFT code and VASP agreed within 0.05 eV on a centre and 1 point on a share nine times in ten, but another choice of orbitals often changes a share by 10 to 60% of itself, and typically moves a centre by 0.1 eV, or by 0.3 for an early metal's d and 0.7 for a metal's p."}, "notes": ["Our DFT code projects the states on free atoms' orbitals, made orthogonal by Löwdin's method, and our own script averages over energy, so counts and shares are approximate.", "A shell's centre is the mean energy of the middle 80% of its filled states, over all its element's atoms, and its marks are the means around their 10% and 90% points. Its count includes its share of the bonds, so a formally empty shell has one too.", "Energies are from the Fermi level, and states are counted down to −12 eV. A shell may have gaps between its marks, so its centre is a mean and needn't be a level. Weight in a distant band can pull a mark far out, and the centre too.", "Densities of states are of both spins, and are converged to about 5%, except beside narrow peaks and in dips. Those at the Fermi level are averaged over about 0.1 eV, so beside a steep edge they take in its tail.", "These states are calculated without spin–orbit coupling, which would split Au 5d."], "caution": "Some of these results are doubtful; see the notes after them.", "values": {"filled_shells": {"Cu 3d": {"electrons_per_atom": 9.8, "centre_eV": -2.38, "lower_mark_eV": -4.2, "upper_mark_eV": -1.7}, "Au 5d": {"electrons_per_atom": 9.8, "centre_eV": -4.59, "lower_mark_eV": -6.4, "upper_mark_eV": -2.5}}, "states_at_the_fermi_level_per_eV_per_atom": 0.28, "mean_states_per_eV_per_atom_in_ranges_from_the_fermi_level": {"−1.5 to 0 eV": 0.3, "−0.3 to 0 eV": 0.28, "0 to 0.3 eV": 0.27, "0 to 1.5 eV": 0.25}, "shares_at_the_fermi_level_percent": {"Au 5d": 19, "Cu 3d": 8, "the rest": 73}, "states_at_the_fermi_level_per_eV_per_atom_of_its_element": {"Cu 3d": 0.12, "Au 5d": 0.076}}, "structure": {"cell": {"a": 14.272, "b": 4.101, "c": 6.516, "beta": 108.7}, "sites": [["Mg", "2a", 0, 0, 0], ["Cu", "4i", 0.2757, 0, 0.3622], ["Au", "4i", 0.1026, 0, 0.461], ["Au", "4i", 0.1809, 0, 0.9247], ["Au", "4i", 0.3552, 0, 0.7958], ["Au", "4i", 0.4539, 0, 0.271]], "relaxed_in": "r²SCAN", "starting_structure": "a calculated one from the Alexandria database"}, "ground_state": {"method": "r²SCAN", "program": "our DFT code", "energy_above_hull_meV_per_atom": 13, "magnetic_order": "none"}, "notes_on_the_results": {"notes": ["Within 1.5 eV of the Fermi level the density of states, per eV and atom and averaged over about 0.1 eV, is highest (0.42) at the lower end of that range. Within 1.5 eV of the Fermi level it is lowest (0.23) at +1.10 eV.", "The rest of the states lies in shells that aren't named, such as most elements' outer s, or in no orbital, as between the atoms. At the Fermi level it is so large that the named shells are a poor description. Most metals' empty p shells aren't projected on, so their neighbours' counts and shares take in part of that weight."]}, "run_times": {"this_property": ["Our DFT code, r²SCAN single point with density of states (11 atoms, 486 k-points, 3,179-point k-mesh for the density of states): 98 s on 16 vCPUs (AMD EPYC)."]}}